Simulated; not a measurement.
{"formula": "Rb2CuCl4", "space_group": "Cmce", "property": "the elastic constants, and the bulk, shear and Young's moduli, in HSE06", "method": {"name": "small strains in HSE06, starting from the crystal as relaxed in HSE06", "program": "dft", "run_in": "HSE06", "as_run": ["The DFT code strained the relaxed crystal in HSE06. Its stresses aren't corrected for its coarse k-mesh, since we make no such correction for a magnetic insulator."], "by_quantity": ["bulk modulus: HSE06, Hill's mean"], "in_general": "The crystal is relaxed in HSE06, with D3 dispersion if its ground state is in HSE06+D3 or has layers, chains or molecules, and strained slightly along each independent direction, in its magnetic order. Each cell's atoms are relaxed on a coarse k-mesh, and r²SCAN's change of stress on a fine one corrects for that, except in magnetic, correlated or nearly gapless insulators. The moduli are Hill's means at 0 K. The DFT code relaxes the crystal and each strained cell's atoms, and gives the stresses. Our own scripts combine them and fit the constants."}, "notes": ["The DFT code strained the relaxed crystal in HSE06. Its stresses aren't corrected for its coarse k-mesh, since we make no such correction for a magnetic insulator."], "structure": {"cell": {"a": 15.628, "b": 7.321, "c": 7.321}, "sites": [["Rb", "8d", 0.3622, 0, 0], ["Cu", "4a", 0, 0, 0], ["Cl", "8d", 0.1502, 0, 0], ["Cl", "8f", 0, 0.2192, 0.2192]], "relaxed_in": "HSE06", "starting_structure": "a measured one from the Crystallography Open Database"}, "values": {"bulk_modulus_in_HSE06_in_GPa": 14, "shear_modulus_in_HSE06_in_GPa": 7, "Young's_modulus_in_HSE06_in_GPa": 17}, "notes_on_the_results": {"notes": ["Elastic constants in GPa (atoms relaxed under strains of about 1%, x along a and y in the plane of a and b): C₁₁ = 37.4, C₁₂ = 9.8, C₁₃ = 10.9, C₂₂ = 19.6, C₂₃ = 8.9, C₃₃ = 14.8, C₄₄ = 11.5, C₅₅ = 5.4, C₆₆ = 5.4.", "A polycrystal, by Hill's mean: bulk modulus 13.5 GPa, shear modulus 6.6 GPa, Young's modulus 17.1 GPa, Poisson's ratio 0.29."]}, "run_times": {"this_calculation": ["HSE06 relaxation in a fixed cell for the elastic constants, 7 runs (14 atoms, 3×3×3 k-mesh, spin-polarised): from 36 s (2 steps) to 4.2 min (8 steps) on 16 vCPUs, summing to 14 min."]}}